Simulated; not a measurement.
{"formula": "SrHg2In2", "space_group": "I4/mmm", "property": "Bader charges", "method": {"name": "r²SCAN, with Bader's analysis of the density", "program": "our DFT code", "known_error": "In our tests on over 100 crystals, our DFT code's and VASP's mean charges of an element differed by 0.01 e in the median, and by about 0.3 e at most, in perchlorates, where our DFT code's match a calculation with all the electrons."}, "notes": ["A Bader charge is not an oxidation state: in a salt it's usually smaller, and in an alloy it also counts how the atoms share the space.", "Our own script averages the atoms' charges, and gives any maximum of the density on a bond between two like atoms of a non-metal or metalloid to those atoms.", "Electrons between the atoms, as in an electride, count as an atom's unless the density has a maximum there.", "The values leave out spin–orbit coupling."], "structure": {"cell": {"a": 4.632, "c": 12.716}, "sites": [["Sr", "2a", 0, 0, 0], ["Hg", "4e", 0, 0, 0.3908], ["In", "4d", 0, 0.5, 0.25]], "relaxed_in": "r²SCAN", "starting_structure": "a calculated one from the Materials Project"}, "values": {"mean_charges_e": {"Sr": 1.45, "Hg": -0.83, "In": 0.11}, "mean_basin_volumes_Å3": {"Sr": 21.7, "Hg": 31.3, "In": 26.0}}, "ground_state": {"method": "r²SCAN", "program": "our DFT code", "energy_above_hull_meV_per_atom": 0, "magnetic_order": "none"}, "run_times": {"this_property": ["Our DFT code, r²SCAN single point with Bader charges (5 atoms, 800 k-points): 15 s on 4 vCPUs (AMD EPYC)."]}}